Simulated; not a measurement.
{"formula": "Ba3Ir4Ge16", "space_group": "I4/mmm", "property": "optical response and colour of a metal", "method": {"name": "r²SCAN", "program": "dft", "known_error": "In our tests on 21 metals, its reflectance near 633 nm missed the measured one by 4 percentage points in the median, but by 19 to 28 in copper, TiN and AuAl₂, and in an earlier test by 38 in VN."}, "notes": ["The spectrum is that of independent particles, without local fields or spin–orbit coupling. The free electrons' damping isn't calculated, but taken as 0.1 eV. The transitions between bands are smeared by 0.1 eV, and their lifetimes, which would smooth peaks and dips, are left out.", "A reflectance is a flat surface's at normal incidence, and the colour is that of its mirror reflection in daylight. They and ε are means over polarisations. The film is free-standing and has that mean ε, and the sunlight is AM1.5G. The sphere is far smaller than the wavelength, and a value for a range is a mean over photon energy.", "The lowest plasmon is taken as the first energy at which ε₁ rises through zero with an ε₂ under 2, or under 5 if that zero is sharp. The strongest peak of energy loss can lie far higher. Over 8 eV ε₁ often grazes zero, so the plasmon can be many eV wide, and another zero could have counted. Its energy hasn't been tested against measurement."], "values": {"unscreened_plasma_energy_of_free_electrons_eV": 2.8, "least_unscreened_plasma_energy_over_polarisations_eV": 2.47, "polarisation_of_plasmon_and_onset": "across c", "lowest_plasmon_eV": 13.56, "interband_onset_eV": null, "reflectance_percent": {"450 nm": 49, "550 nm": 49, "633 nm": 50, "650 nm": 50}, "permittivity_at_633_nm": {"ε1": 3.6, "ε2": 18}, "interband_ε2": {"0.5 eV": 74, "0.75 eV": 50, "1 eV": 33, "1.25 eV": 26, "1.5 eV": 18, "2 eV": 18, "3 eV": 15, "5 eV": 10}, "colour_CIELAB": {"L*": 75, "a*": 0, "b*": 0, "C*": 1}, "sunlight_absorbed_by_an_opaque_piece_percent": 44, "daylight_through_a_10_nm_film_percent": 24, "width_of_hyperbolic_range_eV": 0.0, "absorption_of_a_small_sphere_in_water_um2_per_um3": {"400 to 700 nm": 14, "700 to 1350 nm": 6.2}, "mean_interband_ε2_from_800_to_2500_nm": 37}, "structure": {"cell": {"a": 6.557, "c": 22.374}, "sites": [["Ba", "2a", 0, 0, 0], ["Ba", "4d", 0, 0.5, 0.25], ["Ir", "8g", 0, 0.5, 0.0893], ["Ge", "4e", 0, 0, 0.1967], ["Ge", "4e", 0, 0, 0.3082], ["Ge", "8j", 0.2264, 0.5, 0], ["Ge", "16m", 0.2433, 0.2433, 0.1302]], "relaxed_in": "r²SCAN", "starting_structure": "a calculated one from the Materials Project"}, "ground_state": {"method": "r²SCAN", "program": "dft", "energy_above_hull_meV_per_atom": 15, "magnetic_order": "none"}, "notes_on_the_results": {"notes": ["The DFT code found the electrons' ground state again for the spectrum, with its own PAW datasets, at the structure that an earlier build had relaxed. The spectrum's ε₁ includes, at each photon energy, the part from the empty bands above those that are summed, and from the atoms' cores where their datasets allow that.", "The free electrons' plasma energy is 2.80 eV (3.0 across c and 2.5 along c). The plasmon is given for light polarised across c, where the crystal conducts best. That polarisation's ε₁ first rises through zero at 1.52 eV, but with an ε₂ of 16 that is too damped to count as a plasmon. The lowest zero that is sharp, or has little loss, is the plasmon at 13.56 eV.", "For light polarised across c, the ε₂ of the transitions between bands is already over 1 at 0.3 eV, the lowest energy that is looked at, so no onset is given. A clear window, in which it stays under 1 just above the plasmon, is looked for only where the plasmon lies under 5 eV.", "At 633 nm, by axis, ε is 5.6 + 22i across c and −0.45 + 12i along c. Depending on the polarisation, it reflects 52% across c and 46% along c, a contrast of 5 points by the unrounded values.", "The absorption of a small sphere of it in water has no strong, clear peak between 0.5 and 5 eV, but rises to 54 μm² per μm³ by 5 eV. The sphere's plasmon needs ε₁ near −3.5 and a small ε₂.", "From 2.77 eV to 3.79 eV, ε₁ is negative for one polarisation and positive for another, and that is the widest of several such stretches. But to count as hyperbolic it has to be larger in size than ε₂ in both, and no such range is 0.05 eV wide. Within that stretch it comes nearest at 3.72 eV, where ε is −1.4 + 13i across c and 2.2 + 17i along c.", "ε₁ only grazes zero at the plasmon of 13.56 eV, so a small change in ε₁ would remove that crossing. At energies just above the plasmon it stays under 0.03, and it turns negative again at 13.98 eV. Its widest positive stretch after that is from 14.73 eV to 18.64 eV."]}, "run_times": {"this_property": ["r²SCAN single point with independent-particle optics (23 atoms, 147 k-points, 174 empty bands, k·p interpolation between the k-points): 48 s on 16 vCPUs (Intel Xeon)."]}}